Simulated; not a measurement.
{"formula": "Sr3NF3", "space_group": "Pm-3m", "property": "lattice thermal conductivity", "of": {"temperature_K": 300}, "method": {"name": "the phonons' Boltzmann equation with three-phonon, four-phonon and isotope scattering, and wave-like tunnelling between branches, on forces from r²SCAN", "program": "The DFT code, phono3py 4.13 and FourPhonon 1.3, with our own scripts for the force constants", "known_error": "In our test of r²SCAN near 300 K on 7 crystals with such strongly damped phonons, it was typically a factor of 1.4 from the measured value, and mostly too low."}, "notes": ["The crystal is taken as perfectly ordered, and any mixing of its elements on one kind of site, as in a solid solution, would usually lower the conductivity, and greatly if their masses differ widely.", "The conductivity is a mean over directions, for the perfect lattice as it is at 0 K, whether or not that survives to this temperature.", "The force constants were fitted to the forces in 70 randomly displaced supercells, with Born charges found by perturbation theory with r²SCAN.", "The strongest bonds set the cubic forces' share, which says little of a loosely held atom.", "The carriers' medians are weighted by the heat that each mode carries, and that of the free path needn't be the product of the other two. These medians follow whichever modes still carry the heat, so more scattering can raise them.", "Branches are counted from the lowest at each wavevector.", "The phonons' mesh has 1,331 wavevectors, and a listed mode's share of the heat is that of all its equivalent wavevectors together. The modes nearest Γ also stand for the longer waves that the mesh misses, so their shares, and those of the lowest frequencies, depend on the mesh.", "Tunnelling between branches is in the conductivity, and is left out of the shares of the heat and of the medians.", "Wavevectors q are in the reciprocal axes of the conventional cell.", "The remaining notes are on the crystal's structure and ground state.", "The gap in r²SCAN is typically 20 to 30% too narrow, by our tests."], "caution": "Some of these results are doubtful; see the notes after them.", "structure": {"cell": {"a": 5.144}, "sites": [["Sr", "3c", 0, 0.5, 0.5], ["N", "1b", 0.5, 0.5, 0.5], ["F", "3d", 0.5, 0, 0]], "relaxed_in": "r²SCAN", "starting_structure": "a guess, made by putting other elements into another crystal's structure, and relaxing or resizing it with learned potentials"}, "values": {"conductivity_W_per_m_K": 5.5, "isotopically_pure_conductivity_W_per_m_K": 5.5, "conductivity_in_100_nm_grains_W_per_m_K": 3.5, "frequency_below_which_heat_is_carried_in_100_nm_grains_cm-1": {"50%": 93, "90%": 318}, "percent_of_heat_by_the_lowest_three_branches_in_100_nm_grains": 48, "lattice_thermal_diffusivity_mm2_per_s": 2.8, "isochoric_heat_capacity_MJ_per_m3_K": 1.96, "heat_carriers": {"median_free_path_nm": 24, "median_speed_km_per_s": 2.7, "median_lifetime_ps": 8.9, "percent_of_heat_capacity_that_carries_half_the_heat": 0.99}, "frequency_below_which_heat_is_carried_cm-1": {"50%": 54, "90%": 195}, "percent_of_heat_by_frequency_cm-1": {"0 to 50": 47, "50 to 100": 25, "100 to 150": 11, "150 to 200": 7, "200 to 250": 2, "250 to 300": 1, "300 to 350": 3, "over 350": 4}, "percent_of_heat_by_branch": {"1": 34, "2": 21, "3": 11, "4": 7, "5": 4, "6": 3, "7 to 21": 19}, "modes_that_carry_the_most_heat": [{"branch": 1, "at": "q = (1/11, 0, 0)", "equivalent_wavevectors": 6, "frequency_cm-1": 17, "speed_km_per_s": 2.8, "lifetime_ps": 240, "percent_of_heat": 8.8}, {"branch": 2, "at": "q = (1/11, 0, 0)", "equivalent_wavevectors": 6, "frequency_cm-1": 17, "speed_km_per_s": 2.8, "lifetime_ps": 240, "percent_of_heat": 8.8}, {"branch": 1, "at": "q = (1/11, 1/11, 0)", "equivalent_wavevectors": 12, "frequency_cm-1": 24, "speed_km_per_s": 2.8, "lifetime_ps": 130, "percent_of_heat": 8.4}, {"branch": 1, "at": "q = (2/11, 1/11, 0)", "equivalent_wavevectors": 24, "frequency_cm-1": 36, "speed_km_per_s": 2.6, "lifetime_ps": 62, "percent_of_heat": 5.3}, {"branch": 3, "at": "q = (1/11, 1/11, 0)", "equivalent_wavevectors": 12, "frequency_cm-1": 43, "speed_km_per_s": 4.8, "lifetime_ps": 14, "percent_of_heat": 2.7}, {"branch": 3, "at": "q = (1/11, 1/11, 1/11)", "equivalent_wavevectors": 8, "frequency_cm-1": 51, "speed_km_per_s": 4.7, "lifetime_ps": 17, "percent_of_heat": 1.9}, {"branch": 1, "at": "q = (3/11, 1/11, 0)", "equivalent_wavevectors": 24, "frequency_cm-1": 48, "speed_km_per_s": 2.2, "lifetime_ps": 34, "percent_of_heat": 1.8}, {"branch": 1, "at": "q = (3/11, 2/11, 0)", "equivalent_wavevectors": 24, "frequency_cm-1": 57, "speed_km_per_s": 2.4, "lifetime_ps": 24, "percent_of_heat": 1.7}], "heat_capacity_weighted_anharmonic_linewidth_percent_of_frequency": 5.2, "that_linewidth_without_four_phonon_scattering_percent": 3.4, "cubic_forces_at_classical_thermal_displacements_percent_of_harmonic": 18, "four_phonon_percent_of_heat_carrying_phonons_scattering": 14, "tunnelling_percent_of_conductivity": 5}, "ground_state": {"method": "r²SCAN", "program": "dft", "energy_above_hull_meV_per_atom": 86, "magnetic_order": "none"}, "notes_on_the_results": {"notes": ["The conductivity would be 18% higher without four-phonon scattering, and unchanged in the relaxation-time approximation.", "Our own correction for the longest sound waves, which phono3py's mesh samples poorly, gives 13% of the conductivity.", "The grains' walls are taken to scatter every phonon. The conductivity in grains includes 0.27 W/(m K) of tunnelling, which was calculated again with the walls' scattering added to the modes' widths.", "Tunnelling isn't calculated again for the mean values without four-phonon scattering and with one isotope of each element, but is held at 0.27 W/(m K).", "By the fitted force constants, the lowest optical mode at Γ is 83 cm⁻¹, with 92% of its kinetic energy on Sr; and the lowest mode of the waves that double the cell, at M, is 59 cm⁻¹, with 95% of its kinetic energy on Sr. A mode can be low because its atoms are heavy, so these shares needn't show which atom is held most loosely.", "At 300 K its phonons are strongly damped. Heat then also shifts their frequencies, which is left out, and can change the value by a third or more.", "A separate calculation of its harmonic spectrum, by frozen waves, found no imaginary mode at its own wavevectors."]}, "run_times": {"this_property": ["Drawing of randomly displaced supercells: 1 s on 4 vCPUs (Intel Xeon).", "r²SCAN single point, 40 runs: from 6 s (35 atoms, 12 k-points) to 23 s (35 atoms, 24 k-points) on 16 vCPUs, summing to 8.0 min.", "r²SCAN single point, 34 runs: from 8 s (21 atoms, 18 k-points) to 44 s (28 atoms, 18 k-points) on 4 vCPUs, summing to 11 min.", "r²SCAN DFPT permittivity and Born charges with their ground state (7 atoms, 108 k-points, further k-points of its own for the field's response): 15 s on 4 vCPUs (AMD EPYC).", "phono3py and FourPhonon, phonon Boltzmann transport with three-phonon scattering and randomly sampled four-phonon processes, after a fit of force constants to given forces (7 atoms, 1,331 three-phonon q-points): 60 s on 16 vCPUs (Intel Xeon).", "Together these used 3.2 vCPU-hours."]}}